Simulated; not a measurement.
{"material": "amorphous Zr₄₉Y₃₁Hf₂₀ oxynitride with 11% N", "family": "amorphous high-κ oxides", "design": {"base": "Zr", "second": "Y", "second_percent": 31, "third": "Hf", "third_percent": 20, "fourth": null, "fourth_percent": 0, "nitrogen": 11}, "nominal_atomic_percent": {"Hf": 7.28, "N": 7.0, "O": 56.62, "Y": 11.28, "Zr": 17.83}, "method": "One cell of this glass, which learned potentials quenched from the melt and DFT then relaxed. One cell's values scatter about the glass's. Springs kept the hot anions from pairing. So fast a quench leaves more disorder than a real glass has, and the composition may really crystallise or unmix. VASP then calculated the cells in r²SCAN+rVV10 at one k-point, without spin. A cell counts as relaxed if no force is over 0.15 eV/Å. A learned potential proposes how the ions follow a strain or a field, and directions in which it slides are pinned. That can leave one cell's modulus a fifth too high. The moduli are Voigt's averages, an upper bound. Neighbours are counted within 1.32 times the cation's usual distance to its three nearest anions, and their means are over the cations. The mean bond length averages each kind of bond's median. The formation energy is from the elements' crystals and molecules, whose runs had their own cutoff and k-meshes, with no correction. The electrons' responses are plain r²SCAN's. The spectrum is of independent electrons on a finer mesh, with the empty bands raised by HSE06's shift. Tauc's line is fitted where α is 30,000 to 200,000 per cm, and no gap is given where it ends well below the cells' lowest transitions. The index is at 633 nm, from ε∞ in a finite field, with that spectrum's dispersion.", "check_against_measurements": {"summary": "Against measurements on dense films and bulk glasses of oxides and oxynitrides, this method's mean error, and its root-mean-square error in a change, were: density 1% low and 5% (45 cases); Young's modulus 18% low and 21% (29 cases); index 1% high and 3% (34 cases); dielectric constant κ 3% low and 37% (76 cases); Tauc gap 13% low and 23% (31 cases, and 1 with no value). Over amorphous materials of all sorts, they were 1% high and 2% for 50 bond lengths, and 1% high and 13% for 53 coordination numbers. No formation energy or thermal conductivity was compared.", "properties": {"density": {"bar": "met", "least_change_taken_as_resolved": "12%"}, "Young's modulus": {"bar": "missed, with an error in a change of 21% (23% among films), against a bar of 11% and 64% for predicting no change", "least_change_taken_as_resolved": "26%"}, "refractive index": {"bar": "missed, with an error in a change of 4.1% among films, against a bar of 3.5% and 19% for predicting no change", "least_change_taken_as_resolved": "7%"}, "dielectric constant κ": {"bar": "missed, with an error in a change of 37% (45% among films), against a bar of 15% and 90% for predicting no change", "least_change_taken_as_resolved": "57%"}, "Tauc gap": {"bar": "missed, with an error in a change of 23%, against a bar of 9% and 39% for predicting no change", "least_change_taken_as_resolved": "26%"}, "mean bond length": {"bar": "missed, with an error in a change of 2.7% among films, against a bar of 2% and 22% for predicting no change", "least_change_taken_as_resolved": "4%"}, "mean coordination number": {"bar": "missed, with an error in a change of 13% (15% among films), against a bar of 10% and 69% for predicting no change", "least_change_taken_as_resolved": "17%"}}}, "known_limit": "In the comparison with measurements, five of nine films with much La or Zr had a calculated κ of 1.6 to 1.8 times the measured one, though two of LaLuO₃ had a third too little. So a rise in κ that comes from adding either may not be real.", "atoms_in_the_cell": {"Hf": 7, "N": 7, "O": 56, "Y": 11, "Zr": 18}, "density_g_per_cm3": 6.162, "youngs_modulus_gpa": 128.267, "mean_coordination": 6.389, "mean_bond_length_angstrom": 2.201, "formation_energy_ev_per_atom": -3.481, "static_dielectric_constant": 21.289, "refractive_index": 2.187, "tauc_gap_ev": 3.599, "bulk_modulus_gpa": 108.771, "shear_modulus_gpa": 49.203, "electronic_dielectric_constant": 4.586, "hse06_gap_between_levels_at_gamma_ev": 4.154, "failures": [], "structure_from_the_learned_potential": {"cubic_cell_side_angstrom": 10.971, "positions_angstrom": {"Hf": [[4.157, 4.496, 6.444], [9.548, 3.742, 4.795], [6.628, 9.427, 3.182], [7.745, 4.191, 7.66], [3.054, 7.715, 2.61], [2.301, 9.961, 0.477], [0.273, 7.628, 10.942]], "N": [[7.195, 2.548, 8.555], [9.627, 4.436, 2.89], [3.118, 1.889, 7.382], [7.078, 7.584, 2.47], [8.313, 2.025, 3.812], [4.562, 8.999, 3.468], [10.646, 2.183, 5.53]], "O": [[5.798, 1.159, 10.363], [5.437, 0.669, 4.343], [2.235, 4.719, 7.048], [1.322, 0.62, 10.816], [4.804, 5.279, 10.75], [5.594, 0.289, 7.658], [8.59, 9.796, 3.967], [4.04, 0.114, 1.14], [5.282, 2.626, 6.287], [3.803, 8.49, 0.786], [9.791, 0.65, 9.392], [7.729, 3.74, 5.697], [0.873, 2.678, 9.3], [5.189, 8.469, 8.418], [4.716, 4.274, 8.402], [10.201, 9.46, 0.824], [3.542, 2.442, 9.96], [1.662, 7.928, 6.916], [8.261, 8.225, 7.384], [10.099, 7.434, 3.903], [6.831, 10.104, 1.334], [8.593, 1.641, 0.512], [2.573, 0.382, 4.856], [5.511, 6.015, 6.814], [1.421, 8.32, 1.501], [9.632, 6.84, 1.092], [0.095, 10.937, 4.301], [10.581, 5.082, 5.863], [3.351, 6.661, 8.988], [1.758, 8.451, 4.201], [7.6, 5.033, 1.159], [0.821, 5.694, 10.788], [0.302, 2.166, 1.913], [9.581, 4.276, 8.328], [10.049, 3.764, 0.363], [7.878, 6.369, 4.794], [8.349, 10.866, 6.787], [3.359, 2.091, 3.022], [4.521, 6.252, 2.543], [6.201, 2.931, 2.287], [6.617, 8.776, 5.41], [3.369, 10.36, 9.571], [0.964, 10.701, 7.676], [5.244, 4.358, 4.478], [9.704, 7.737, 9.636], [3.402, 9.812, 6.734], [10.418, 9.126, 6.083], [1.314, 3.716, 3.793], [2.559, 3.919, 1.109], [1.733, 6.01, 2.77], [7.482, 9.952, 9.434], [6.346, 7.56, 10.609], [1.84, 10.683, 2.401], [7.303, 5.561, 9.054], [3.414, 5.947, 5.013], [1.41, 8.805, 9.795]], "Y": [[9.944, 9.622, 8.236], [5.333, 9.826, 10.621], [4.408, 2.253, 0.957], [0.471, 3.514, 7.256], [8.265, 8.686, 0.332], [3.36, 4.44, 3.208], [1.284, 6.388, 5.282], [10.888, 9.287, 2.896], [5.613, 6.743, 4.669], [9.192, 5.445, 10.201], [2.761, 4.621, 9.911]], "Zr": [[10.684, 1.822, 10.835], [0.611, 4.419, 1.78], [1.451, 9.742, 5.828], [8.269, 3.086, 1.891], [4.186, 0.687, 6.195], [2.947, 8.536, 8.354], [1.231, 1.69, 3.663], [9.28, 0.607, 5.109], [8.711, 8.162, 5.405], [2.085, 0.965, 8.861], [7.783, 1.034, 9.711], [5.959, 6.245, 1.102], [8.752, 6.32, 2.865], [5.086, 2.226, 8.596], [6.696, 9.525, 7.384], [5.411, 6.388, 8.933], [6.33, 2.605, 4.418], [3.768, 10.887, 3.169]]}}, "structure_relaxed_by_dft": {"cubic_cell_side_angstrom": 10.943, "positions_angstrom": {"Hf": [[4.161, 4.457, 6.424], [9.519, 3.713, 4.771], [6.592, 9.446, 3.222], [7.581, 4.336, 7.578], [3.051, 7.708, 2.603], [2.277, 9.938, 0.467], [0.268, 7.591, 10.923]], "N": [[7.15, 2.64, 8.474], [9.611, 4.409, 2.865], [3.166, 1.837, 7.375], [7.04, 7.57, 2.514], [8.325, 1.987, 3.781], [4.534, 8.988, 3.474], [10.638, 2.161, 5.533]], "O": [[5.826, 1.177, 10.296], [5.492, 0.608, 4.323], [2.214, 4.662, 6.987], [1.312, 0.63, 10.799], [4.734, 5.31, 10.753], [5.615, 0.261, 7.671], [8.57, 9.772, 3.968], [4.03, 0.124, 1.113], [5.263, 2.6, 6.249], [3.773, 8.472, 0.782], [9.807, 0.648, 9.301], [7.705, 3.696, 5.657], [0.861, 2.715, 9.281], [5.165, 8.427, 8.382], [4.631, 4.267, 8.409], [10.193, 9.479, 0.79], [3.509, 2.411, 9.942], [1.561, 7.912, 6.898], [8.305, 8.18, 7.364], [10.088, 7.413, 3.902], [6.791, 10.091, 1.365], [8.546, 1.641, 0.404], [2.58, 0.41, 4.852], [5.709, 5.831, 6.838], [1.4, 8.283, 1.497], [9.609, 6.864, 1.117], [0.11, 10.919, 4.261], [10.537, 5.08, 5.812], [3.288, 6.641, 8.905], [1.75, 8.421, 4.189], [7.572, 5.033, 1.201], [0.82, 5.658, 10.795], [0.293, 2.16, 1.919], [9.455, 4.389, 8.23], [10.009, 3.753, 0.361], [7.891, 6.3, 4.804], [8.298, 10.875, 6.845], [3.391, 2.096, 3.026], [4.51, 6.245, 2.568], [6.196, 2.922, 2.279], [6.622, 8.73, 5.414], [3.346, 10.326, 9.541], [1.04, 10.623, 7.673], [5.234, 4.338, 4.47], [9.663, 7.69, 9.624], [3.422, 9.714, 6.652], [10.352, 9.243, 6.037], [1.323, 3.719, 3.796], [2.559, 3.892, 1.116], [1.751, 5.995, 2.8], [7.469, 9.9, 9.42], [6.298, 7.59, 10.615], [1.854, 10.623, 2.4], [7.217, 5.555, 9.155], [3.478, 5.969, 5.079], [1.36, 8.791, 9.757]], "Y": [[10.003, 9.544, 8.247], [5.326, 9.827, 10.585], [4.423, 2.257, 0.938], [0.392, 3.556, 7.252], [8.239, 8.697, 0.352], [3.367, 4.421, 3.199], [1.301, 6.344, 5.258], [10.844, 9.258, 2.875], [5.63, 6.711, 4.669], [9.136, 5.432, 10.163], [2.724, 4.592, 9.877]], "Zr": [[10.635, 1.815, 10.806], [0.615, 4.409, 1.777], [1.442, 9.73, 5.774], [8.269, 3.044, 1.861], [4.217, 0.623, 6.19], [2.894, 8.528, 8.303], [1.227, 1.691, 3.673], [9.274, 0.574, 5.144], [8.712, 8.122, 5.385], [2.077, 0.992, 8.856], [7.788, 1.049, 9.519], [5.942, 6.256, 1.122], [8.72, 6.283, 2.861], [5.067, 2.221, 8.569], [6.719, 9.466, 7.399], [5.358, 6.381, 8.959], [6.331, 2.581, 4.392], [3.767, 10.879, 3.147]]}}, "run_times": ["melt and quench on the learned potential PET-MAD-S 1.6 (with VASP's single points, to correct its pressure), 6 runs (99 atoms): 6,630 to 11,211 s each on 4 vCPUs (AMD EPYC).", "r²SCAN+rVV10 relaxation in VASP, 6 runs (99 atoms): 429 to 625 s each on 16 vCPUs (AMD EPYC, Intel Xeon).", "r²SCAN response to a field in VASP, 4 runs (99 atoms): 1,592 to 2,504 s each on 16 vCPUs (AMD EPYC, Intel Xeon).", "r²SCAN+rVV10 force constants in VASP, 4 runs (99 atoms): 523 to 747 s each on 16 vCPUs (AMD EPYC).", "r²SCAN+rVV10 elastic constants in VASP, 6 runs (99 atoms): 1,106 to 1,250 s each on 16 vCPUs (AMD EPYC).", "HSE06 levels in VASP, 4 runs (99 atoms): 286 to 397 s each on 16 vCPUs (AMD EPYC).", "r²SCAN optical spectrum in VASP, 4 runs (99 atoms): 578 to 1,502 s each on 16 vCPUs (AMD EPYC, Intel Xeon)."]}